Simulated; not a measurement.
{"formula": "C4H16Cd2O15S", "space_group": "C2/c", "property": "refractive index and optical absorption", "method": {"name": "r²SCAN+rVV10 by independent particles, moved to HSE06's gap, without excitons, local fields, phonons or spin–orbit coupling", "program": "dft", "known_error": "In our tests on 54 crystals with direct gaps over 1.2 eV, it missed the refractive index measured below the gap by 3% on average, while Abbe numbers were about a quarter too high, and absorption near the edge was often only half the measured."}, "notes": ["Local fields would lower the index and the absorption most for light polarised perpendicular to its layers. In our tests on four layered semiconductors, that index less the one within the layers was 0.2 to 0.6 too high, so a large birefringence may be half the real one, and a small one many times too small or of the wrong sign.", "The onsets share the error of HSE06's gap. In our tests on 19 crystals other than halides to which it gave over 6 eV, HSE06 missed the measured gap, mostly an edge of absorption, by 0.65 eV on average, and was usually too narrow.", "The remaining notes are on the crystal's structure and ground state.", "The gap in r²SCAN+rVV10 is typically 20 to 30% too narrow, by our tests."], "caution": "The crystal's structure or ground state is in some doubt; see the notes after the results.", "structure": {"cell": {"a": 12.927, "b": 8.439, "c": 13.576, "beta": 106.58}, "sites": [["Cd", "8f", 0.2252, 0.1163, 0.1712], ["H", "8f", 0.053, 0.3471, 0.2373], ["H", "8f", 0.0406, 0.2033, 0.5069], ["H", "8f", 0.0656, 0.4416, 0.8354], ["H", "8f", 0.078, 0.2554, 0.8496], ["H", "8f", 0.1128, -0.009, 0.4512], ["H", "8f", 0.1573, 0.272, 0.4773], ["H", "8f", 0.1354, 0.3392, 0.0013], ["H", "8f", 0.1526, 0.4298, 0.1053], ["C", "8f", 0.1285, 0.1913, 0.5272], ["C", "8f", 0.1752, 0.2452, 0.6368], ["O", "4e", 0, 0.4206, 0.25], ["O", "8f", 0.023, 0.077, 0.8428], ["O", "8f", 0.0939, 0.1278, 0.2545], ["O", "8f", 0.1149, 0.3574, 0.8722], ["O", "8f", 0.1602, 0.0327, 0.5163], ["O", "8f", 0.143, 0.3233, 0.0748], ["O", "8f", 0.1583, 0.3858, 0.6592], ["O", "8f", 0.2305, 0.1504, 0.7031], ["S", "4e", 0, 0.0249, 0.25]], "relaxed_in": "r²SCAN+rVV10", "starting_structure": "a measured one from the Crystallography Open Database"}, "values": {"refractive_index_at_long_wavelengths": 1.56, "electronic_permittivity": 2.44, "refractive_index_at_589_nm": 1.57, "refractive_index_at_589_nm_by_polarisation": {"at 16° from a": 1.52, "at 33° from c": 1.58, "along b": 1.62}, "birefringence_at_long_wavelengths": 0.101, "birefringence_at_589_nm": 0.105, "abbe_number": 68, "onset_of_direct_absorption_at_1_per_μm_eV": 6.85, "onset_above_band_gap_eV": 0.4, "onset_of_direct_absorption_at_10_per_μm_eV": 7.51, "direct_absorption_at_589_nm_per_μm": 0, "efficiency_of_an_ideal_solar_cell_0.5_μm_thick_by_direct_absorption_percent": 0.0}, "ground_state": {"method": "r²SCAN+rVV10", "program": "dft", "energy_above_hull_meV_per_atom": 72, "magnetic_order": "none"}, "notes_on_the_results": {"notes": ["Every transition is moved up by 1.30 eV, which makes the least direct gap 6.49 eV, as in HSE06. The band gap in HSE06 is 6.45 eV, and without phonons nothing is absorbed between the two.", "The transition across r²SCAN+rVV10's least direct gap, at Γ, is weak: its Kane energy 2|p|²/m is 0.10 eV, as a mean over polarisations. That is summed over the 2 transitions within about 0.03 eV of the lowest. The first transition at that point whose mean Kane energy is 1 eV or more lies 1.42 eV higher.", "Direct absorption that is under 1 per μm, but can still matter in a thick piece, begins at the least direct gap of 6.49 eV.", "Some polarisation reaches 1 per μm at 6.62 eV, and at 6.92 eV all of them do, a spread of 0.30 eV. The first polarisation lies at 52° from a and the last at 35° from c, 90° apart.", "Up to 13 eV, the mean ε₂, smoothed by 0.1 eV, has peaks of 1.8 at 8.1 eV and 2.3 at 11.2 eV.", "The remaining notes are on the crystal's structure and ground state.", "The crystal's relaxation moved far from the starting structure.", "Its volume ends 7% smaller than in the measured structure from which it began. The calculation leaves out thermal and zero-point expansion."]}, "run_times": {"this_property": ["HSE06 single point with band energies (76 atoms, 9 k-points, bands at 5 k-points): 41 s on 16 vCPUs (AMD EPYC).", "r²SCAN+rVV10 single point with independent-particle optics (76 atoms, 30 k-points, 345 bands, k·p interpolation between the k-points): 68 s on 16 vCPUs (AMD EPYC).", "r²SCAN+rVV10 single point with independent-particle optics (76 atoms, 30 k-points, 1 k-point for the optics, 121 empty bands): 37 s on 16 vCPUs (AMD EPYC).", "Together these used 39 vCPU-minutes."]}}